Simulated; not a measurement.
{"formula": "Ce3Pr4PmN8", "space_group": "R-3m", "property": "magnetic ground state among collinear orders", "method": {"name": "r²SCAN", "program": "our DFT code", "known_error": "On compounds of Ce, Yb and the actinides in our tests, it told rightly whether a magnet has a net moment or is an antiferromagnet in 29 of 41, and gave moments to 30 of 43 that have no magnetic order. Its competing phases and elements may have used any of our builds. Put on one zero, their energies agreed within 0.13 meV per atom in nine of ten, but about one magnetic run in fifty ended in another state."}, "notes": ["The moments are spins alone, and a site's is that within a sphere whose radius is about 0.4 of its atom's shortest bond.", "Pr and Pm are calculated as trivalent, with their 4f electrons held in the core, so those moments and levels are left out. Their PAW files are pslibrary's, regenerated with an added f projector that was set by agreement with VASP.", "r²SCAN leaves the 4f electron of trivalent Ce at the Fermi level, which can make an insulator a metal. A partly filled 4f shell has several states in r²SCAN, and a calculation can end in one that is up to 0.1 eV per atom above the lowest.", "r²SCAN can give a metal moments that are too large, or that the real one lacks, and can choose the wrong order.", "The moment on Ce is the spin alone, without the orbital moment, which opposes the spin and is usually larger."], "caution": "Some of these results are doubtful; see the notes after them.", "values": {"magnetic_order_without_the_4f_moments_of_Pr_and_Pm": "antiferromagnetic", "kind_of_order_is_decided_in_this_method": false, "net_moment_without_the_4f_moments_of_Pr_and_Pm_μB_per_formula_unit": 0.0, "site_moments_without_the_4f_moments_of_Pr_and_Pm_μB": {"Ce": [0.45, -0.45]}, "list_of_orders": [{"order": "parallel spins", "energy_meV_per_magnetic_atom": 0}, {"order": "the ground state's order (spins opposed in none of the Ce–Ce pairs at 3.63 Å and half at 6.30 Å)", "energy_meV_per_magnetic_atom": 0.5}, {"order": "spins opposed in 1/3 of the Ce–Ce pairs at 3.63 Å and half at 6.30 Å", "energy_meV_per_magnetic_atom": 8.0}, {"order": "spins opposed in 2/3 of the Ce–Ce pairs at 3.63 Å and half at 6.30 Å", "energy_meV_per_magnetic_atom": 14.7}]}, "structure": {"cell": {"a": 7.264, "c": 17.82}, "sites": [["Ce", "9d", 0.5, 0, 0.5], ["Pr", "3a", 0, 0, 0], ["Pr", "9e", 0.5, 0, 0], ["Pm", "3b", 0, 0, 0.5], ["N", "6c", 0, 0, 0.2455], ["N", "18h", 0.1644, 0.8356, 0.0875]], "relaxed_in": "r²SCAN", "starting_structure": "a calculated one from the Alexandria database"}, "ground_state": {"method": "r²SCAN", "program": "our DFT code", "energy_above_hull_meV_per_atom": 2}, "notes_on_the_results": {"notes": ["By their coarse meshes of k-points, the list's energies can be several meV off.", "The magnetic order is undecided, since the lowest states are too close to rank with confidence. One of them has a net moment of 1.6 μB per formula unit, and the values are for another. Spins are parallel out to 3.63 Å, and opposed in half of the Ce–Ce pairs at 6.30 Å and in half at 7.27 Å. The spins form alternating (001) layers, 5.9 Å apart.", "This is the lowest state found from eight collinear starts. The list's distances and energies, per Ce, are from rougher runs with fewer k-points, on the structure relaxed from parallel spins. With the full k-points, and relaxed only where that promised a gain, this state lies 0.3 meV per Ce below parallel spins. Relaxing this order promised next to no gain, so its structure is the one to which the parallel start relaxed. The list leaves out further states, from +15.5 up."]}}